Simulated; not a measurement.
{"formula": "BaGaWO5", "space_group": "C2/c", "property": "orbital make-up of the electronic states", "method": {"name": "r²SCAN+U (U = 3 eV on W), with Löwdin's projections of the states", "program": "our DFT code", "known_error": "In our tests on eleven compounds of Cr to Ni, VASP's U, which acts on other orbitals than our DFT code's, gave the d states 1 to 9 points more of the valence edge, in one made the lowest empty state another band's, and moved the d states' centre up by up to 0.4 eV and the anion's p down by up to 0.6 in the five where those were compared, while another choice of orbitals often changes a share by 10 to 60% of itself."}, "notes": ["Our DFT code projects the states on free atoms' orbitals, made orthogonal by Löwdin's method, and our own script averages over energy, so counts and shares are approximate.", "A shell's centre is the mean energy of the middle 80% of its filled states, over all its element's atoms, and its marks are the means around their 10% and 90% points. Its count includes its share of the bonds, so a formally empty shell has one too.", "What a shell has below the lowest energy that is counted, as in the 2s bands of N, O and F, is left out, so its count can be short.", "Energies are from the valence-band top, and states are counted down to −12 eV, or −17 for Ba 5p and Ga 4s. A shell may have gaps between its marks, so its centre is a mean and needn't be a level. Weight in a distant band can pull a mark far out, and the centre too.", "The U lowers the filled states of the shell that it acts on and raises the empty ones, so these figures depend on its size.", "The shares of the highest filled and the lowest empty state are means over any states that are degenerate with them. Those within 0.3 eV can differ, since a flatter band nearby can outweigh that state.", "The rest of the states lies in shells that aren't named, such as most elements' outer s, or in no orbital, as between the atoms. Most metals' empty p shells aren't projected on, so their neighbours' counts and shares take in part of that weight.", "The empty d shell of Ba is projected on for the shares, and not for the counts.", "The d shell of Ba is wide enough to take in part of the neighbours' states, so its weight in the filled states can be too high.", "These states are calculated without spin–orbit coupling, which would split Ba 5p and W 5d.", "The remaining notes are on the crystal's structure and ground state.", "The gap in r²SCAN+U may be too narrow, but a U on Mo or W can also open a gap in a crystal that is really a metal.", "The magnetic orders were compared without spin–orbit coupling, which is strong on W, and can change which is lowest.", "r²SCAN+U can choose the wrong magnetic order, or give one to a crystal that really has none.", "A U can give moments to a compound with one d electron that really has none, as it does the metal SrVO₃, and VO₂, whose ions really pair."], "caution": "The crystal's structure or ground state is in some doubt; see the notes after the results.", "structure": {"cell": {"a": 7.037, "b": 9.451, "c": 7.573, "beta": 114.07}, "sites": [["Ba", "4e", 0, 0.3294, 0.25], ["Ga", "4e", 0, 0.6929, 0.25], ["W", "4a", 0, 0, 0], ["O", "4e", 0, 0.0465, 0.25], ["O", "8f", 0.0877, 0.1988, 0.595], ["O", "8f", 0.2101, 0.4318, 0.8996]], "relaxed_in": "r²SCAN+U (U = 3 eV on W)", "starting_structure": "a calculated one from the Alexandria database"}, "values": {"filled_shells": {"Ba 5p": {"electrons_per_atom": 5.9, "centre_eV": -12.07, "lower_mark_eV": -12.3, "upper_mark_eV": -10.3}, "Ga 4s": {"electrons_per_atom": 0.5, "centre_eV": -7.74, "lower_mark_eV": -8.4, "upper_mark_eV": -4.7}, "Ga 4p": {"electrons_per_atom": 0.7, "centre_eV": -5.39, "lower_mark_eV": -6.7, "upper_mark_eV": -3.4}, "W 5d": {"electrons_per_atom": 3.2, "centre_eV": -5.1, "lower_mark_eV": -7.5, "upper_mark_eV": -0.3}, "O 2p": {"electrons_per_atom": 5.0, "centre_eV": -4.23, "lower_mark_eV": -6.9, "upper_mark_eV": -2.6}}, "shares_within_0.3_eV_of_the_valence_band_top_percent": {"W 5d": 53, "O 2p": 39, "Ga 4p": 2, "Ga 4s": 1, "Ba 5d": 1, "the rest": 3}, "shares_within_0.3_eV_of_the_conduction_band_bottom_percent": {"W 5d": 68, "O 2p": 21, "Ga 4p": 4, "Ba 5d": 2, "Ga 4s": 1, "the rest": 4}, "shares_of_the_highest_filled_state_percent": {"W 5d": 51, "O 2p": 40, "Ga 4p": 2, "Ga 4s": 2, "Ba 5d": 1, "the rest": 4}, "shares_of_the_lowest_empty_state_percent": {"W 5d": 67, "O 2p": 19, "Ga 4p": 5, "Ga 4s": 3, "Ba 5d": 1, "the rest": 5}}, "ground_state": {"method": "r²SCAN+U", "program": "our DFT code", "energy_above_hull_meV_per_atom": 92, "magnetic_order": "antiferromagnetic"}, "notes_on_the_results": {"notes": ["The highest energy at which Ba 5p holds most of the states is −11.91 eV, and the next band begins 3.30 eV above that.", "The remaining notes are on the crystal's structure and ground state.", "The lowest calculated mixture of competing phases rests on the fitted energy of W, with which that metal's compounds are usually off by 0.1 eV for each of its atoms, and seldom by over 0.3. Alloys and other metal-rich compounds of W are left out in r²SCAN+U, and one of them might lower the mixture.", "The electrons with a U may settle in several states, and this is the lowest that a search found in this cell."]}, "run_times": {"this_property": ["Our DFT code, r²SCAN+U single point with density of states, 2 runs (32 atoms, 48 k-points, 432-point k-mesh for the density of states, spin-polarised): 8.4 to 10 min each on 16 vCPUs (AMD EPYC).", "Of these, the runs added for the analysis of the shells (methods run: r²SCAN+U) used 2.2 vCPU-hours.", "Of these, the runs added for the analysis of the band edges (methods run: r²SCAN+U) used 2.8 vCPU-hours.", "A calculation may also rest on runs that weren't added for it."]}}